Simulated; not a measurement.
{"formula": "CsGdMnO3", "space_group": "Cmcm", "property": "relaxed structure and formation energy", "method": {"name": "r²SCAN+U (U = 1.7 eV on Mn)", "program": "dft", "known_error": "On oxides and halides with a U in our tests, it missed measured formation enthalpies by 0.03 eV per atom and volumes by 1% on average. Its competing phases and elements may have used any of our builds. Put on one zero, their energies agreed within 0.13 meV per atom in nine of ten, but about one magnetic run in fifty ended in another state."}, "notes": ["A learned potential took the relaxation's first steps, and DFT finished it. No distortion of lower symmetry was looked for, except any that an order of spins or orbitals brings, so the crystal may be unstable against one.", "The hull is built from a list of measured and predicted phases of these elements, in the same method. Most of those were relaxed by a learned potential and then loosely by DFT, which in a few left the potential's cell as it was.", "The energies of the metals with a U, and of O₂, F₂ and Cl₂, each have a shift that is fitted to measured formation enthalpies.", "A label such as O1 counts that element's sites, in the structure's order.", "The formation energy is relative to bcc Cs, ferromagnetic hcp Gd, Mn's fitted energy and O₂'s fitted energy.", "Our list of phases has no other structure of this formula, so none was compared.", "Its gap is called direct or indirect in the zone of the magnetic cell, which is twice as large as the crystal's primitive cell and folds its bands.", "In our tests on oxides, the gap in r²SCAN with a U missed measured ones by 0.5 eV on average, and was about as often too wide as too narrow.", "r²SCAN+U can choose the wrong magnetic order, or give one to a crystal that really has none."], "caution": "Some of these results are doubtful; see the notes after them.", "values": {"formation_energy_eV_per_atom": -2.525, "energy_above_hull_meV_per_atom": 54, "band_gap_eV": 2.36, "gap_is_direct": false, "least_direct_gap_eV": 2.46, "density_g_per_cm3": 5.6, "volume_Å3_per_atom": 19.43, "magnetic_order": "antiferromagnetic", "kind_of_order_is_decided_in_this_method": true, "net_moment_μB_per_formula_unit": 0.0, "dimensions_of_bonding": 3, "is_polar": false, "nearest_neighbours_Å": {"Mn–O": 1.96, "Gd–O": 2.34, "Cs–O": 3.14}, "neighbours": {"Cs": "8 O (2 at 3.14, 2 at 3.18 and 4 at 3.68 Å), 2 Mn at 3.56 Å and 2 Cs at 3.64 Å [1 more O at 4.26 Å]", "Gd": "6 O (4 at 2.34 and 2 at 2.35 Å) [GdO₆ octahedron, angles 78 to 102°]", "Mn": "4 O (2 at 1.96 and 2 at 2.17 Å) [MnO₄, with angles of 98, 113 and 151°]", "O1": "2 Mn at 2.17 Å, 2 Gd at 2.35 Å and 2 Cs at 3.18 Å", "O2": "1 Mn at 1.96 Å, 2 Gd at 2.34 Å and 3 Cs (1 at 3.14 and 2 at 3.68 Å)"}, "shortest_distances_of_other_pairs_Å": {"Gd–Mn": 3.1, "Gd–Gd": 3.64, "Mn–Mn": 3.64}, "lowest_mixture_of_other_formulas": [{"formula": "CsGdO2", "space_group": "P6_3/mmc", "share_of_atoms": 0.667, "formation_energy_eV_per_atom": -2.884, "structure_is_from": "the Materials Project"}, {"formula": "MnO", "space_group": "Fm-3m", "share_of_atoms": 0.333, "formation_energy_eV_per_atom": -1.97, "structure_is_from": "the Materials Project"}], "energy_above_that_mixture_meV_per_atom": 54}, "structure": {"cell": {"a": 3.635, "b": 13.737, "c": 9.34}, "sites": [["Cs", "4c", 0, 0.29, 0.25], ["Gd", "4a", 0, 0, 0], ["Mn", "4c", 0, 0.567, 0.25], ["O", "4c", 0, 0.9802, 0.25], ["O", "8f", 0, 0.3978, 0.5469]], "relaxed_in": "r²SCAN+U (U = 1.7 eV on Mn)", "before_relaxation": {"source": "a calculated one from the Open Quantum Materials Database", "space_group": "Cmcm", "cell": {"a": 3.604, "b": 13.666, "c": 9.316}, "sites": [["Cs", "4c", 0, 0.2887, 0.25], ["Gd", "4a", 0, 0, 0], ["Mn", "4c", 0, 0.5667, 0.25], ["O", "4c", 0, 0.9782, 0.25], ["O", "8f", 0, 0.3957, 0.545]]}}, "notes_on_the_results": {"notes": ["In a separate calculation of its elastic constants at 0 K, a strain lowered the structure's energy, so it came out mechanically unstable. These values are for it undistorted.", "Through its 6 O, Gd shares edges with 2 Gd and 4 Mn, and corners with 2 Gd (Gd–O–Gd 167°). Through its 4 O, Mn shares edges with 4 Gd, and corners with 2 Mn (Mn–O–Mn 113°). That count leaves out Cs.", "The relaxed crystal is itself among the listed phases, one from OQMD.", "Occupations of the d shells' natural orbitals, out of 1 for each spin, with U = 1.7 eV on Mn: Mn, majority 0.99 × 3, 0.98, 0.94 and minority 0.14, 0.08, 0.07, 0.06, 0.03."]}, "run_times": {"relaxation_and_ground_state": ["The learned potential PET-OMat, first guess at the structure, which DFT may not use (12 atoms): 12 s on 4 vCPUs (AMD EPYC).", "r²SCAN+U single point, 12 runs (spin-polarised): from 10 s (12 atoms, 40 k-points) to 69 s (12 atoms, 160 k-points) on 4 vCPUs, summing to 4.4 min.", "r²SCAN+U single point, 4 runs (24 atoms, spin-polarised): from 6 s (24 k-points, light settings) to 12 s (80 k-points) on 16 vCPUs (AMD EPYC), summing to 34 s.", "r²SCAN+U relaxation, 3 runs (spin-polarised): from 19 s (24 atoms, 20 k-points, 5 steps) to 25 s (12 atoms, 40 k-points, 6 steps) on 16 vCPUs (Intel Xeon), summing to 67 s.", "r²SCAN+U single point with band energies, 3 runs (24 atoms, 80 k-points, spin-polarised): from 21 s (bands at 12 k-points) to 99 s (bands at 73 k-points) on 16 vCPUs, summing to 2.6 min.", "Together these used 87 vCPU-minutes."]}}